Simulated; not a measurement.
{"material": "Zn(0001) on Ti-ended Ti₂SnC(0001) (211 MAX structure)", "family": "metal films on conducting carbides and nitrides", "design": {"metal": "Zn(0001)", "substrate": "Ti2SnC(0001):Ti"}, "interface": "Zn(0001) on Ti-ended Ti₂SnC(0001) (211 MAX structure)", "metal_structure": "hcp", "model": "A clean film on a clean face, at 0 K. It is strained to a common cell with at least six of its atoms to a layer, and never to a smaller one or a multiple of that, even where the two lattices match, so it usually meets the face at many different sites. The work of adhesion is the work to part them, or twice the metal's surface energy if that is less. The contact angle follows from it by the Young–Dupré equation.", "method": "r²SCAN+rVV10 with PAW at 450 eV, in the DFT code. The learned potential PET-MAD searched for the face's reconstruction and the film's placing, and DFT relaxed the lowest that it found, with the ceramic's lower half held and the film's outer layers rigid. There is no dipole correction. Each material's crystal and surface energy, and an insulator's band edges, were calculated once beforehand, and aren't among this design's timed runs.", "check_against_measurements": {"summary": "The work of adhesion was compared with published wetting, mostly read at second hand (Samsonov 1980, Xiao 1996, Nicholas 1998, Frage 2002, and others). Nearly all is of liquid drops, whose works were divided by 0.78, the median ratio of the liquids' measured tensions to the calculated surface energies. Only six pairs on these crystals were scored, too few for a verdict. Changes between Ag, Cu, Co and Ni on TiN were 0.89 J/m² off, against 1.68 for predicting none. The one change of substrate was 2.7 J/m² off, against a single doubtful angle for Co on ZrN, so the least change is supported only for a change of metal. On TiN and TiC, Ag, Cu, Co and Sn came out 0.5 to 1.2 J/m² too high. Pairs that reacted in the laboratory or were disputed were left out, though some are allowed here, such as Co on TiC. The angle was not scored, and the height is unchecked. Those six are all on the rock salt structure. Two that were found later, Cu on Mo₂C and Ag on Ti₂SnC, were missed by 0.1 and 0.2 J/m². The second was calculated to wet fully, so its value is just twice silver's surface energy. The other structures are unchecked, as are films of Sb, Bi and compounds.", "properties": {"work of adhesion": {"bar": "missed, with an error in a change of 1.30 J/m² where at most 0.45 was allowed, on 4 independent changes where 8 were needed", "least_change_taken_as_resolved": "1.5 J/m²"}}}, "warnings": ["This face's ending names its highest atoms, or an ionic crystal's highest cation, which needn't make up its whole outer plane."], "work_of_adhesion_J_per_m2": 1.15, "work_to_part_J_per_m2": 3.39, "work_to_part_before_sides_relax_J_per_m2": 3.77, "work_to_part_by_PET_MAD_J_per_m2": 3.05, "given_back_as_sides_relax_J_per_m2": {"film": 0.34, "ceramic": 0.04}, "contact_angle_degrees": 0, "metal_surface_energy_J_per_m2": 0.58, "ceramic_surface_energy_mean_of_both_faces_J_per_m2": 2.21, "first_layer_above_highest_ceramic_atom_angstrom": 2.14, "first_layer_to_nearest_ceramic_atom": {"Zn–Ti": {"least_angstrom": 2.63, "mean_angstrom": 2.69, "film_atoms": 13, "film_atoms_near_the_least": 13, "near_means_within_angstrom": 0.35}, "Zn–C": {"least_angstrom": 3.39, "mean_angstrom": 3.56, "film_atoms": 13, "film_atoms_near_the_least": 12, "near_means_within_angstrom": 0.35}, "Zn–Sn": {"least_angstrom": 6.88, "mean_angstrom": 6.95, "film_atoms": 13, "film_atoms_near_the_least": 12, "near_means_within_angstrom": 0.35}}, "in_the_top_angstrom_of_a_cell_of_the_bare_face": "1 Ti", "area_angstrom2": 77.6, "film_principal_strains": [0.0033, 0.0033], "angle_as_laid_between_film_shortest_in_plane_bond_and_face_shortest_repeat_degrees": 13.9, "k_mesh": [3, 3, 1], "crystals": ["Ti₂SnC is indexed in P63/mmc, with a = 3.156 Å, c = 13.692 Å, as DFT relaxed it. It started from the Materials Project's entry mp-3871, which PET-MAD relaxed first."], "structure_relaxed_by_PET_MAD": {"cell_angstrom": [[4.734, 8.2, 0.0], [-9.468, 0.0, 0.0], [0.0, 0.0, 31.988]], "elements": ["Ti", "Ti", "Ti", "Ti", "Ti", "Ti", "Ti", "Ti", "Ti", "C", "C", "C", "C", "C", "C", "C", "C", "C", "Ti", "Ti", "Ti", "Ti", "Ti", "Ti", "Ti", "Ti", "Ti", "Sn", "Sn", "Sn", "Sn", "Sn", "Sn", "Sn", "Sn", "Sn", "Ti", "Ti", "Ti", "Ti", "Ti", "Ti", "Ti", "Ti", "Ti", "C", "C", "C", "C", "C", "C", "C", "C", "C", "Ti", "Ti", "Ti", "Ti", "Ti", "Ti", "Ti", "Ti", "Ti", "Sn", "Sn", "Sn", "Sn", "Sn", "Sn", "Sn", "Sn", "Sn", "Zn", "Zn", "Zn", "Zn", "Zn", "Zn", "Zn", "Zn", "Zn", "Zn", "Zn", "Zn", "Zn", "Zn", "Zn", "Zn", "Zn", "Zn", "Zn", "Zn", "Zn", "Zn", "Zn", "Zn", "Zn", "Zn", "Zn", "Zn", "Zn", "Zn", "Zn", "Zn", "Zn", "Zn", "Zn", "Zn", "Zn", "Zn", "Zn", "Zn", "Zn", "Zn", "Zn", "Zn", "Zn", "Zn", "Zn", "Zn", "Zn", "Zn", "Zn", "Zn"], "positions_angstrom": [[-1.534, 6.394, 17.134], [-4.768, 0.862, 17.127], [-3.156, 3.646, 17.253], [1.578, 6.373, 17.058], [-1.579, 0.852, 17.135], [0.055, 3.63, 17.128], [-4.754, 6.421, 17.125], [-7.89, 0.905, 17.069], [-6.354, 3.666, 17.134], [-1.58, 8.188, 15.985], [-4.731, 2.734, 16.081], [-3.15, 5.458, 16.076], [1.569, 8.198, 15.99], [-1.582, 2.725, 16.081], [0.004, 5.449, 15.99], [-4.736, 8.2, 15.984], [-7.882, 2.726, 15.985], [-6.304, 5.467, 15.989], [-0.005, 7.282, 14.876], [-3.158, 1.84, 14.945], [-1.592, 4.536, 14.943], [3.158, 7.291, 14.876], [-0.017, 1.827, 14.902], [1.585, 4.546, 14.876], [-3.154, 7.264, 14.902], [-6.293, 1.829, 14.903], [-4.713, 4.544, 14.942], [-1.58, 6.36, 12.554], [-4.727, 0.91, 12.555], [-3.154, 3.636, 12.567], [1.58, 6.369, 12.542], [-1.582, 0.913, 12.554], [-0.006, 3.636, 12.554], [-4.728, 6.362, 12.554], [-7.888, 0.903, 12.555], [-6.299, 3.636, 12.554], [0.0, 7.289, 10.214], [-3.156, 1.822, 10.214], [-1.578, 4.556, 10.214], [3.156, 7.289, 10.214], [0.0, 1.822, 10.214], [1.578, 4.556, 10.214], [-3.156, 7.289, 10.214], [-6.312, 1.822, 10.214], [-4.734, 4.556, 10.214], [-6.312, 0.0, 9.098], [-4.734, 2.733, 9.098], [-3.156, 5.467, 9.098], [-3.156, 0.0, 9.098], [-1.578, 2.733, 9.098], [-0.0, 5.467, 9.098], [-0.0, 0.0, 9.098], [1.578, 2.733, 9.098], [3.156, 5.467, 9.098], [-1.578, 6.378, 7.999], [-4.734, 0.911, 7.999], [-3.156, 3.644, 7.999], [1.578, 6.378, 7.999], [-1.578, 0.911, 7.999], [0.0, 3.644, 7.999], [-4.734, 6.378, 7.999], [-7.89, 0.911, 7.999], [-6.312, 3.644, 7.999], [0.005, 7.286, 5.5], [-3.151, 1.819, 5.5], [-1.573, 4.552, 5.5], [3.161, 7.286, 5.5], [0.005, 1.819, 5.5], [1.583, 4.552, 5.5], [-3.151, 7.286, 5.5], [-6.307, 1.819, 5.5], [-4.729, 4.552, 5.5], [-6.628, 7.203, 19.3], [-4.4, 8.248, 19.36], [-5.771, 10.404, 19.454], [0.208, 7.007, 19.302], [-1.798, 8.434, 19.368], [-3.26, 10.594, 19.365], [3.793, 12.908, 19.364], [1.407, 9.329, 19.37], [-0.706, 10.699, 19.451], [-3.05, 13.045, 19.298], [1.574, 11.809, 19.964], [-5.209, 5.01, 19.356], [-2.988, 6.166, 19.45], [-5.317, 6.944, 21.616], [-2.795, 7.617, 21.782], [-4.592, 9.5, 21.784], [-7.883, 6.346, 21.639], [-0.219, 8.264, 21.623], [-2.066, 10.112, 21.784], [-3.912, 12.022, 21.62], [2.363, 8.835, 21.779], [0.467, 10.716, 21.924], [-1.381, 12.624, 21.769], [3.087, 11.392, 21.917], [1.197, 13.324, 21.918], [-0.957, 5.769, 21.785], [-6.797, 7.392, 24.118], [-4.247, 8.023, 24.118], [-6.068, 9.916, 24.118], [0.123, 6.762, 24.118], [-1.698, 8.654, 24.118], [-3.519, 10.546, 24.118], [4.128, 12.439, 24.118], [0.851, 9.285, 24.118], [-0.97, 11.177, 24.118], [-2.791, 13.069, 24.118], [1.579, 11.808, 24.118], [-4.976, 5.5, 24.118], [-2.427, 6.131, 24.118], [-5.34, 6.972, 26.488], [-2.791, 7.603, 26.488], [-4.612, 9.495, 26.488], [-7.889, 6.341, 26.488], [-0.242, 8.234, 26.488], [-2.062, 10.126, 26.488], [-3.883, 12.018, 26.488], [2.308, 8.864, 26.488], [0.487, 10.757, 26.488], [-1.334, 12.649, 26.488], [3.036, 11.387, 26.488], [1.215, 13.28, 26.488], [-0.97, 5.71, 26.488]]}, "structure_relaxed_by_DFT": {"cell_angstrom": [[4.734, 8.2, 0.0], [-9.468, 0.0, 0.0], [0.0, 0.0, 31.988]], "elements": ["Ti", "Ti", "Ti", "Ti", "Ti", "Ti", "Ti", "Ti", "Ti", "C", "C", "C", "C", "C", "C", "C", "C", "C", "Ti", "Ti", "Ti", "Ti", "Ti", "Ti", "Ti", "Ti", "Ti", "Sn", "Sn", "Sn", "Sn", "Sn", "Sn", "Sn", "Sn", "Sn", "Ti", "Ti", "Ti", "Ti", "Ti", "Ti", "Ti", "Ti", "Ti", "C", "C", "C", "C", "C", "C", "C", "C", "C", "Ti", "Ti", "Ti", "Ti", "Ti", "Ti", "Ti", "Ti", "Ti", "Sn", "Sn", "Sn", "Sn", "Sn", "Sn", "Sn", "Sn", "Sn", "Zn", "Zn", "Zn", "Zn", "Zn", "Zn", "Zn", "Zn", "Zn", "Zn", "Zn", "Zn", "Zn", "Zn", "Zn", "Zn", "Zn", "Zn", "Zn", "Zn", "Zn", "Zn", "Zn", "Zn", "Zn", "Zn", "Zn", "Zn", "Zn", "Zn", "Zn", "Zn", "Zn", "Zn", "Zn", "Zn", "Zn", "Zn", "Zn", "Zn", "Zn", "Zn", "Zn", "Zn", "Zn", "Zn", "Zn", "Zn", "Zn", "Zn", "Zn", "Zn"], "positions_angstrom": [[-1.524, 6.385, 17.057], [-4.772, 0.855, 17.054], [-3.157, 3.637, 17.19], [1.578, 6.367, 16.993], [-1.59, 0.844, 17.058], [0.059, 3.624, 17.054], [-4.755, 6.423, 17.053], [-7.89, 0.902, 17.017], [-6.354, 3.673, 17.057], [-1.585, 8.185, 15.922], [-4.742, 2.73, 16.008], [-3.148, 5.461, 16.007], [1.562, 8.191, 15.923], [-1.58, 2.715, 16.009], [0.007, 5.443, 15.923], [-4.736, 8.199, 15.922], [-7.882, 2.722, 15.921], [-6.304, 5.47, 15.922], [-0.009, 7.277, 14.811], [-3.166, 1.837, 14.878], [-1.594, 4.526, 14.878], [3.157, 7.289, 14.811], [-0.014, 1.818, 14.839], [1.584, 4.54, 14.81], [-3.153, 7.266, 14.838], [-6.302, 1.823, 14.838], [-4.709, 4.542, 14.877], [-1.582, 6.363, 12.526], [-4.733, 0.913, 12.526], [-3.156, 3.641, 12.537], [1.577, 6.375, 12.512], [-1.588, 0.917, 12.526], [-0.006, 3.64, 12.526], [-4.731, 6.371, 12.526], [-7.891, 0.909, 12.528], [-6.301, 3.645, 12.526], [0.0, 7.289, 10.214], [-3.156, 1.822, 10.214], [-1.578, 4.556, 10.214], [3.156, 7.289, 10.214], [0.0, 1.822, 10.214], [1.578, 4.556, 10.214], [-3.156, 7.289, 10.214], [-6.312, 1.822, 10.214], [-4.734, 4.556, 10.214], [-6.312, 0.0, 9.098], [-4.734, 2.733, 9.098], [-3.156, 5.467, 9.098], [-3.156, 0.0, 9.098], [-1.578, 2.733, 9.098], [-0.0, 5.467, 9.098], [-0.0, 0.0, 9.098], [1.578, 2.733, 9.098], [3.156, 5.467, 9.098], [-1.578, 6.378, 7.999], [-4.734, 0.911, 7.999], [-3.156, 3.644, 7.999], [1.578, 6.378, 7.999], [-1.578, 0.911, 7.999], [0.0, 3.644, 7.999], [-4.734, 6.378, 7.999], [-7.89, 0.911, 7.999], [-6.312, 3.644, 7.999], [0.005, 7.286, 5.5], [-3.151, 1.819, 5.5], [-1.573, 4.552, 5.5], [3.161, 7.286, 5.5], [0.005, 1.819, 5.5], [1.583, 4.552, 5.5], [-3.151, 7.286, 5.5], [-6.307, 1.819, 5.5], [-4.729, 4.552, 5.5], [-6.659, 7.251, 19.232], [-4.386, 8.192, 19.301], [-5.818, 10.349, 19.353], [0.189, 6.974, 19.232], [-1.762, 8.473, 19.296], [-3.319, 10.614, 19.302], [3.845, 12.86, 19.277], [1.342, 9.34, 19.279], [-0.735, 10.767, 19.349], [-2.995, 13.053, 19.234], [1.58, 11.82, 19.837], [-5.181, 5.068, 19.272], [-2.913, 6.154, 19.352], [-5.331, 6.959, 21.562], [-2.805, 7.634, 21.666], [-4.59, 9.516, 21.666], [-7.889, 6.36, 21.533], [-0.222, 8.271, 21.554], [-2.069, 10.121, 21.667], [-3.913, 12.043, 21.563], [2.364, 8.873, 21.65], [0.47, 10.717, 21.785], [-1.369, 12.618, 21.644], [3.09, 11.415, 21.785], [1.177, 13.334, 21.783], [-0.994, 5.781, 21.644], [-6.795, 7.404, 23.944], [-4.246, 8.035, 23.944], [-6.067, 9.927, 23.944], [0.124, 6.774, 23.944], [-1.697, 8.666, 23.944], [-3.518, 10.558, 23.944], [4.13, 12.45, 23.944], [0.852, 9.296, 23.944], [-0.969, 11.189, 23.944], [-2.79, 13.081, 23.944], [1.58, 11.82, 23.944], [-4.975, 5.512, 23.944], [-2.425, 6.143, 23.944], [-5.339, 6.984, 26.315], [-2.79, 7.614, 26.315], [-4.61, 9.507, 26.315], [-7.888, 6.353, 26.315], [-0.24, 8.245, 26.315], [-2.061, 10.138, 26.315], [-3.882, 12.03, 26.315], [2.309, 8.876, 26.315], [0.488, 10.768, 26.315], [-1.333, 12.66, 26.315], [3.037, 11.399, 26.315], [1.216, 13.291, 26.315], [-0.969, 5.722, 26.315]]}, "work_of_adhesion_is_capped": "The calculated work to part is larger than the metal's own work of cohesion, so the work of adhesion is the latter. The work to part is the interface's, and a margin of under about 0.1 J/m² doesn't settle which would break first.", "run_times": ["search of a film's placings with PET-MAD (124 atoms): 111 s on 16 vCPUs (AMD EPYC).", "r²SCAN+rVV10 relaxation of a slab, 5 runs (52 to 124 atoms): 25 to 338 s each on 16 vCPUs (AMD EPYC, Intel Xeon)."]}